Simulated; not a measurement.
{"formula": "AgVOF4", "space_group": "P2_1/c", "property": "Seebeck coefficient against doping and temperature", "of": {"carriers": "electrons"}, "method": {"name": "Boltzmann equation at a constant relaxation time, on r²SCAN's bands with spin–orbit coupling", "program": "The DFT code and BoltzTraP2 26.3.1", "known_error": "In our only tests with gaps over 1 eV in r²SCAN, on three oxides and TiCoSb, whose gaps reach 2.2 eV, it fell short of all 14 measured coefficients, typically by a third. Our checks add no k-points between the lines that a note describes, so a value can occasionally be off by several times what they show, above all where many bands cross near an edge, as in a supercell."}, "notes": ["Each mass is that of one parabolic band with as many electrons and the same conductivity or Seebeck coefficient.", "The values without an axis are for grains of all orientations side by side. In so low a symmetry the axes are the conductivity's principal ones, which are found anew at each doping and temperature.", "While one sign of carrier conducts, the coefficient depends on how the relaxation time changes with energy, and not on its length. The second set of values has scattering in proportion to the density of states, which in doped crystals missed measurements by more, nearly always falling short, and sometimes had the wrong sign.", "Doping only moves the Fermi level in the static crystal's bands, which is crude at 10²¹ per cm³. Phonon drag and polarons are left out, and whether the crystal can be so doped or so heated isn't calculated.", "The remaining notes are on the crystal's structure and ground state.", "r²SCAN puts Cu's and Ag's filled d levels too high, so such a compound's gap is typically 1 to 2 eV too narrow, and can close."], "caution": "Some of these results are doubtful; see the notes after them.", "structure": {"cell": {"a": 5.439, "b": 4.912, "c": 13.811, "beta": 98.48}, "sites": [["Ag", "4e", 0.1739, -0.0317, 0.4159], ["V", "4e", 0.3412, -0.0018, 0.1419], ["O", "4e", 0.1693, 0.7036, 0.5712], ["F", "4e", 0.1163, 0.2126, 0.1878], ["F", "4e", 0.3894, 0.2217, 0.5599], ["F", "4e", 0.3507, 0.1094, 0.8717], ["F", "4e", 0.3809, 0.6748, 0.7592]], "relaxed_in": "r²SCAN", "starting_structure": "a calculated one from the Materials Project"}, "values": {"net_doping_per_cm3": [1e+18, 1e+19, 1e+20, 1e+21], "seebeck_coefficient_microvolt_per_K": {"300 K": [-852, -653, -455, -254], "600 K": [-861, -662, -464, -262], "900 K": [-750, -662, -465, -263]}, "seebeck_coefficient_with_scattering_by_density_of_states_microvolt_per_K": {"300 K": [-853, -655, -456, -257], "600 K": [-865, -666, -467, -266], "900 K": [-444, -662, -468, -266]}, "seebeck_coefficient_by_axis_microvolt_per_K": {"best conducting": {"300 K": [-855, -656, -458, -257], "600 K": [-862, -663, -465, -263], "900 K": [-768, -663, -465, -263]}, "second": {"300 K": [-853, -655, -456, -256], "600 K": [-863, -664, -465, -264], "900 K": [-689, -663, -466, -264]}, "third": {"300 K": [null, null, null, null], "600 K": [null, null, null, null], "900 K": [null, null, null, null]}}, "conductivity_over_relaxation_time_1e18_per_ohm_m_s": {"300 K": [0.00048, 0.0048, 0.048, 0.46], "600 K": [0.00027, 0.0027, 0.027, 0.26], "900 K": [0.0002, 0.0019, 0.019, 0.18]}, "conductivity_over_relaxation_time_by_axis_1e18_per_ohm_m_s": {"best conducting": {"300 K": [0.00075, 0.0075, 0.074, 0.72], "600 K": [0.00043, 0.0043, 0.043, 0.42], "900 K": [0.00032, 0.003, 0.03, 0.29]}, "second": {"300 K": [0.00047, 0.0047, 0.046, 0.45], "600 K": [0.00027, 0.0027, 0.027, 0.26], "900 K": [0.00021, 0.0019, 0.019, 0.18]}, "third": {"300 K": [null, null, null, null], "600 K": [null, null, null, null], "900 K": [null, null, null, null]}}, "undoped_seebeck_coefficient_microvolt_per_K": {"900 K": 738}, "undoped_seebeck_coefficient_with_scattering_by_density_of_states_microvolt_per_K": {"900 K": 933}, "undoped_seebeck_coefficient_by_axis_microvolt_per_K": {"best conducting": {"900 K": 834}, "second": {"900 K": 708}, "third": {"900 K": null}}, "undoped_conductivity_over_relaxation_time_1e18_per_ohm_m_s": {"900 K": 0.00013}, "undoped_conductivity_over_relaxation_time_by_axis_1e18_per_ohm_m_s": {"best conducting": {"900 K": 0.0002}, "second": {"900 K": 0.00019}, "third": {"900 K": null}}, "undoped_carriers_of_each_sign_per_cm3": {"900 K": 9.5e+16}, "fermi_level_above_the_conduction_band_bottom_eV": {"300 K": [-0.22, -0.16, -0.1, -0.04], "600 K": [-0.47, -0.36, -0.24, -0.11], "900 K": [-0.73, -0.55, -0.37, -0.19]}, "conductivity_mass_in_electron_masses": {"300 K": [59, 59, 59, 62], "600 K": [100, 100, 100, 110], "900 K": [150, 150, 150, 160]}, "seebeck_mass_in_electron_masses": {"300 K": [16, 16, 16, 15], "600 K": [8.6, 8.6, 8.6, 8.1], "900 K": [5.8, 5.8, 5.8, 5.4]}, "highest_power_factor_over_relaxation_time_1e10_W_per_m_K2_s": {"300 K": 3.0, "600 K": 1.8, "900 K": 1.3}, "doping_at_that_power_factor_per_cm3": {"300 K": 1e+21, "600 K": 1e+21, "900 K": 1e+21}, "seebeck_coefficient_at_that_power_factor_microvolt_per_K": {"300 K": -254, "600 K": -262, "900 K": -263}, "gap_of_these_bands_eV": 1.74}, "ground_state": {"method": "r²SCAN", "program": "dft", "energy_above_hull_meV_per_atom": 0, "magnetic_order": "none"}, "notes_on_the_results": {"notes": ["The undoped crystal's own electrons and holes change the coefficient by 10 μV/K or more up to 10¹⁸ per cm³ at 900 K, and the second set's often at heavier doping and lower temperature too. Those values hang on the gap, and on giving electrons and holes the same relaxation time. r²SCAN usually makes a gap too narrow. HSE06 gives these bands a gap of 3.22 eV.", "The electrons are so heavy that they may hop rather than move in bands, which the calculation assumes.", "The bands have a gap of 1.74 eV, against a gap of 1.80 eV without spin–orbit coupling.", "The sums count the calculated bands' states within 1.2 eV of the band edges, with BoltzTraP2's limit on the Fermi function's argument (fd._FD_XMAX) set to 60. For the second set, our script finds the mean squared velocity at each energy in bins of 0.005 meV, on up to eight randomly shifted k-meshes.", "BoltzTraP2 interpolated the bands from 285 k-points that symmetry leaves distinct, and misses further points near the edges by about 2 meV. The crystal's lattice planes lie up to 13.7 Å apart, so each k-point near a band edge was put on a line of 16 across the zone, at right angles to those planes. As a check, the sums were repeated with lines of half as many, and with a Fourier series that is smoother from one line to the next, each time with other random shifts. That changes the given tables of Seebeck coefficients and conductivities by 3% or less, with a coefficient's size taken as at least 86 μV/K and at most 500. Any that it changes by over 5%, or doesn't give, is null, as is an axis's coefficient wherever its conductivity is. So is any mass or power factor that rests on one, or itself changes by over 10%, or whose best doping isn't settled.", "The undoped values hang on the gap, and the coefficient above all on the assumption that electrons and holes have the same relaxation time. At 900 K they hold only for a perfect crystal, since a real one's defects can outnumber so few carriers. At 300 and 600 K so few carriers cross the gap that they aren't given.", "The highest power factor is sought among the dopings of 10¹⁷ to 10²¹ per cm³ that give the coefficient the carriers' own sign, and leave the Fermi level within 0.5 eV of the gap. At 300, 600 and 900 K it is still rising at one of those limits.", "The remaining notes are on the crystal's structure and ground state.", "The crystal's relaxation moved far from the starting structure."]}, "run_times": {"this_property": ["r²SCAN+SOC single point with band energies, 2 runs (28 atoms, 32 k-points): 34 s (bands at 38 k-points) and 37 s (bands at 40 k-points) on 16 vCPUs (AMD EPYC).", "r²SCAN+SOC single point with band energies, 2 runs (28 atoms, 32 k-points): 80 s (bands at 127 k-points) and 3.4 min (bands at 126 k-points) on 16 vCPUs.", "BoltzTraP2, band interpolation and Boltzmann transport, 3 runs (28 atoms, 29 bands): from 19 s (145 irreducible k-points) to 51 s (285 irreducible k-points) on 4 vCPUs (AMD EPYC), summing to 1.9 min.", "Together these used 1.7 vCPU-hours."]}}